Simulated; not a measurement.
{"formula": "Fe4CoGe2", "space_group": "R-3m", "property": "Bader charges", "method": {"name": "r²SCAN, with Bader's analysis of the density", "program": "our DFT code", "known_error": "In our tests on over 100 crystals, our DFT code's and VASP's mean charges of an element differed by 0.01 e in the median, and by about 0.3 e at most, in perchlorates, where our DFT code's match a calculation with all the electrons."}, "notes": ["Sites are numbered by element in the order of the structure's list, and are given only where an element's atoms differ by 0.05 e or more.", "A Bader charge is not an oxidation state: in a salt it's usually smaller, and in an alloy it also counts how the atoms share the space.", "Our own script averages the atoms' charges, and gives any maximum of the density on a bond between two like atoms of a non-metal or metalloid to those atoms.", "Electrons between the atoms, as in an electride, count as an atom's unless the density has a maximum there.", "The remaining notes are on the crystal's structure and ground state.", "r²SCAN puts the magnetic metals Cr, Fe and Co too low in energy beside many of their compounds, so one that has been made can seem unstable, most of all where that element is among its competing phases.", "r²SCAN can give a metal moments that are too large, or that the real one lacks, and can choose the wrong order."], "structure": {"cell": {"a": 4.052, "c": 17.918}, "sites": [["Fe", "6c", 0, 0, 0.1363], ["Fe", "6c", 0, 0, 0.4324], ["Co", "3a", 0, 0, 0], ["Ge", "6c", 0, 0, 0.2768]], "relaxed_in": "r²SCAN", "starting_structure": "a calculated one from the Alexandria database"}, "values": {"mean_charges_e": {"Fe": 0.14, "Co": -0.11, "Ge": -0.24}, "charges_of_unlike_sites_e": {"Fe1": 0.2, "Fe2": 0.09}, "mean_basin_volumes_Å3": {"Fe": 11.1, "Co": 11.7, "Ge": 14.5}}, "ground_state": {"method": "r²SCAN", "program": "our DFT code", "energy_above_hull_meV_per_atom": 100, "magnetic_order": "ferromagnetic"}, "run_times": {"this_property": ["Our DFT code, r²SCAN single point with Bader charges (7 atoms, 1,350 k-points, spin-polarised): 40 s on 16 vCPUs (AMD EPYC)."]}}